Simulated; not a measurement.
{"formula": "FeGe", "space_group": "P6/mmm", "property": "magnetic ground state among collinear orders", "method": {"name": "r²SCAN", "program": "dft", "known_error": "On metals of V to Ni other than oxides and halides in our tests, it told rightly whether a magnet has a net moment or is an antiferromagnet in 82 of 96, made strong magnets' net moments 14% too large on average, and gave moments to 13 of 22 that have no magnetic order."}, "notes": ["The moments are spins alone, and a site's is that within a sphere whose radius is about 0.4 of its atom's shortest bond.", "A label such as Ge1 counts that element's sites, in the structure's order.", "r²SCAN puts the magnetic metals Cr, Fe and Co too low in energy beside many of their compounds, so one that has been made can seem unstable, most of all where that element is among its competing phases.", "r²SCAN can give a metal moments that are too large, or that the real one lacks, and can choose the wrong order."], "caution": "Some of these results are doubtful; see the notes after them.", "structure": {"cell": {"a": 4.986, "c": 4.087}, "sites": [["Fe", "3f", 0.5, 0, 0], ["Ge", "1a", 0, 0, 0], ["Ge", "2d", "1/3", "2/3", 0.5]], "relaxed_in": "r²SCAN", "starting_structure": "a calculated one from the Materials Project"}, "values": {"magnetic_order": "antiferromagnetic", "kind_of_order_is_decided_in_this_method": false, "net_moment_μB_per_formula_unit": 0.0, "site_moments_μB": {"Fe": [2.34, -2.34], "Ge1": [0.14, -0.14]}, "list_of_orders": [{"order": "the ground state's order (spins opposed in none of the Fe–Fe pairs at 2.50 Å, all at 4.12 Å and none at 4.32 Å)", "energy_meV_per_magnetic_atom": -1.3}, {"order": "parallel spins", "energy_meV_per_magnetic_atom": 0}, {"order": "spins opposed in 1/3 of the Fe–Fe pairs at 2.50 Å, all at 4.12 Å and 2/3 at 4.32 Å", "energy_meV_per_magnetic_atom": 89}, {"order": "spins opposed in 1/3 of the Fe–Fe pairs at 2.50 Å, none at 4.12 Å and 2/3 at 4.32 Å", "energy_meV_per_magnetic_atom": 127}]}, "measured": ["The measured magnetic order is antiferromagnetic, in a double cone about c, at 4.2 K, by neutron diffraction, on a single crystal (Bernhard et al., Journal of Physics F: Metal Physics, 1984).", "The measured ordered moment of its Fe atoms is about 1.7 μB (quoted by Shi et al., Communications Physics, 2025).", "A real order can be non-collinear, or repeat over a longer distance than any of the few arrangements that are calculated.", "An ordered moment that is measured by neutrons includes the orbital part, and in an antiferromagnet is lowered by zero-point fluctuations of the spins, while a calculated one is the spin within a sphere.", "Measured on FeGe (B20, P213): saturation moment per atom 0.5 μB (bulk, field-saturated helimagnet).", "Measured on FeGe (cubic B20, P213): saturation moment per atom 0.5 μB."], "ground_state": {"method": "r²SCAN", "program": "dft", "energy_above_hull_meV_per_atom": 58}, "notes_on_the_results": {"notes": ["By their coarse meshes of k-points, the list's energies can be several meV off.", "The magnetic order is undecided, since the lowest states are too close to rank with confidence. One of them has a net moment of 2.2 μB per formula unit, and the values are for another. Spins are parallel out to 2.49 Å, and opposed in all of the Fe–Fe pairs at 4.09 Å and in none at 4.32 Å. The spins form alternating (001) layers, 4.1 Å apart.", "This is the lowest state found from nine collinear starts. The list's distances and energies, per Fe, are from rougher runs with fewer k-points, on the structure relaxed from parallel spins. With the two compared states relaxed and with the full k-points, this state lies 0.7 meV per Fe below parallel spins. The list leaves out further states, from +136 up."]}}